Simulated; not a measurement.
{"formula": "K2CuGa3Se6", "space_group": "C2/c", "property": "the band gap in LAK, TASK, mTASK or HLE17, semilocal stand-ins for a hybrid", "method": {"name": "a meta-GGA made for gaps, starting from the crystal as relaxed in r²SCAN+rVV10", "program": "VASP 6.6.1", "settings": {"functional": "HLE17"}, "run_in": "HLE17", "in_general": "Each meta-GGA is self-consistent on the ground state's structure and magnetic order, without spin–orbit coupling. Against measured gaps, our mean signed errors for s–p semiconductors and for insulators over 4.5 eV were: TASK +0.1 and −0.5 eV, mTASK +0.4 and +0.5, LAK −0.2 and −2.4, HLE17 −0.3 and −1.7, and r²SCAN −0.6 and −2.5. All were low for oxides with empty d shells, and TASK averaged −0.7 in oxides and fluorides. VASP gives the levels, and our own scripts find the band edges. Any check in GPAW calls Libxc through a wrapper of our own for LAK and HLE17, and makes some of its PAW files afresh.", "caveats": ["HLE17's authors scaled its exchange and correlation empirically, partly to match semiconductors' measured band gaps, and this crystal may have been among those used."]}, "values": {"band_gap_in_HLE17_in_eV": 1.82, "excess_of_the_least_direct_gap_over_the_band_gap_in_HLE17_in_eV": 0}, "structure": {"cell": {"a": 10.986, "b": 11.01, "c": 20.649, "beta": 97.7}, "sites": [["K", "8f", 0.0861, 0.1924, 0.0811], ["K", "8f", 0.1706, 0.4331, 0.4187], ["Cu", "8f", 0.2505, 0.3129, 0.2501], ["Ga", "4e", 0, 0.0576, 0.25], ["Ga", "4e", 0, 0.5679, 0.25], ["Ga", "8f", 0.0336, 0.1874, 0.8817], ["Ga", "8f", 0.2173, 0.437, 0.6192], ["Se", "8f", 0.0867, 0.3003, 0.5484], ["Se", "8f", 0.1008, 0.4336, 0.1814], ["Se", "8f", 0.114, 0.0569, 0.6798], ["Se", "8f", 0.1349, 0.1922, 0.3186], ["Se", "8f", 0.1497, 0.3177, 0.82], ["Se", "8f", 0.1887, 0.0741, 0.9518]], "relaxed_in": "r²SCAN+rVV10", "starting_structure": "a measured one from the Crystallography Open Database"}, "notes_on_the_results": {"notes": ["Band gap in HLE17, by VASP, on the structure that r²SCAN+rVV10 gave: 1.82 eV, direct, at Γ.", "Band gap in r²SCAN+rVV10 itself, by our DFT code in the ground state: 1.66 eV, direct, at Γ."]}, "run_times": {"this_calculation": ["VASP, HLE17 ground state and band-edge search (48 atoms, 9 k-points): 88 min on 16 vCPUs (AMD EPYC)."]}}